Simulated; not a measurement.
{"formula": "Ca2Ni3IrP4", "space_group": "P-4m2", "property": "magnetocrystalline anisotropy and orbital moments", "method": {"name": "r²SCAN with spin–orbit coupling, in the projected form, by second variation, summed by tetrahedra", "program": "dft", "known_error": "On 20 ferromagnetic metals in our tests, given their measured structures and orders, it had the measured easy direction for 16 and the anisotropy constant within a factor of two for 10, but another order can reverse its sign. r²SCAN has no unique form for spins that can tilt. On 60 random magnets with small cells, in the DFT code but with smearing, older PAW data and coarser k-meshes, the spin–orbit part in its multicollinear form, which we trust less, differed from the projected form's by a median of 21%, and had the other sign for 6. In the projected form, second variation came within 10% of self-consistent runs for 56 of the 58 of those that had both."}, "notes": ["With so heavy an element, second variation can be a third off a self-consistent result.", "The anisotropy is for 0 K, and includes the dipolar energy. We haven't tested the orbital moments against measurements.", "The remaining notes are on the crystal's structure and ground state.", "r²SCAN can give a metal moments that are too large, or that the real one lacks, and can choose the wrong order."], "caution": "The crystal's structure or ground state is in some doubt; see the notes after the results.", "structure": {"cell": {"a": 3.959, "c": 9.374}, "sites": [["Ca", "2g", 0, 0.5, 0.2608], ["Ni", "1a", 0, 0, 0], ["Ni", "2g", 0, 0.5, 0.6162], ["Ir", "1b", 0.5, 0.5, 0], ["P", "1c", 0.5, 0.5, 0.5], ["P", "1d", 0, 0, 0.5], ["P", "2g", 0, 0.5, 0.8584]], "relaxed_in": "r²SCAN", "starting_structure": "a calculated one from the Alexandria database"}, "values": {"anisotropy_constant_MJ_per_m3": -0.39, "anisotropy_energy_meV_per_magnetic_atom": -0.35, "easy_plane_at_right_angles_to": "c", "direction_is_clear_of_the_k_point_error": true, "orbital_moments_μB": {"spins along c": {"Ni1": 0.022}, "spins along a": {"Ni1": -0.006}}}, "ground_state": {"method": "r²SCAN", "program": "dft", "energy_above_hull_meV_per_atom": 73, "magnetic_order": "antiferromagnetic", "kind_of_order_is_decided_in_this_method": false}, "notes_on_the_results": {"notes": ["In the calculated order, spins are opposed in all of the Ni1–Ni1 pairs at 3.96 Å and in none at 5.60 Å. An element's sites are numbered as they come in the structure. The real crystal's pattern can be another.", "Spin–orbit coupling is added to the collinear state by second variation. In r²SCAN the spin moments within atomic spheres are Ni1 ±0.50 μB.", "The spins lie in the plane at right angles to c. Along c they cost 0.354 meV per magnetic atom more, so K = −0.387 MJ/m³, to within about 0.041 from the k-points and how they are summed.", "In meV per magnetic atom, the energy along a less that along c is made of −0.365 from spin–orbit coupling in second variation with smearing, +0.011 from removing the smearing and +0.000 from the dipolar fields between the atoms (without a sample's shape). Half the change in each element's spin–orbit energy is Ca −0.002, Ni +0.204, Ir −0.611, P +0.004. That splits what two elements cause together equally between them, and would add up to the first part if second order were exact.", "Orbital moments are means over a site's atoms, projected on orthogonalised (Löwdin) atomic orbitals, in second variation, and positive where parallel to the atom's spin.", "The dipolar part is summed over the spin density of the run without spin–orbit coupling. It leaves out each atom's field on itself, taking an atom to be all the points that lie nearest to it.", "In its projected form, r²SCAN sees the spin density only along the direction that is being tested, so a tilt of the spins away from that direction has no exchange field.", "The finest k-mesh has 1,176 points. The directions' energies are summed on it by tetrahedra, which have no smearing but converge more slowly with the k-mesh. The density, the spin and orbital moments and the elements' shares have a Gaussian smearing of 0.1 eV. The PAW data and the cutoff, of 627 eV, are the defaults of the DFT code.", "The remaining notes are on the crystal's structure and ground state.", "The magnetic order is undecided, since the lowest states are too close to rank with confidence."]}, "run_times": {"this_property": ["r²SCAN single point (20 atoms, 147 k-points, spin-polarised): 38 s on 8 vCPUs (Intel Xeon).", "NumPy and SciPy, dipolar sum over the spin density: 12 s on 8 vCPUs (Intel Xeon).", "r²SCAN single point with force-theorem magnetic anisotropy, continued from the converged state (20 atoms, 147 k-points, 1,176-point k-mesh for the non-self-consistent bands, spin-polarised): 5.9 min on 8 vCPUs (Intel Xeon).", "Together these used 54 vCPU-minutes."]}}